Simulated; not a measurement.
{"series": "Wet etching by H₂SO₄, with 3 further water molecules: Si(OH)₃ bound to N", "what_changes": "the group that leaves", "about": "These values are gathered from the members' own records, and the series may have further members that aren't given here. A pair of members is compared in the methods that have both. The methods disagree on it if two put it in opposite orders, each by more than any stated margin, and it's otherwise too close to tell if one is within that margin. Signs are counted likewise. A percentage is null where the mean size is within the margin. Agreement between methods doesn't show that they're right.", "quantities": [{"quantity": "the free-energy barrier at 25 °C, in kJ/mol, as the largest rise from the separate reactants, their complex or an intermediate", "methods_and_checks": ["Each cluster is a free molecule, whose name gives the bond that breaks after a dash, or as atoms 1 and 2 of its SMILES, and one step's rate isn't a film's etch rate. The functionals' values are def2-TZVPD single points by PySCF 2.15.1, in SMD water unless another continuum is named, on B3LYP-D4's structures, which a learned potential proposed, and with B3LYP-D4's vibrations. Any CCSD(T) is Psi4 1.11's DLPNO, with MP2's correction to the basis limit and ωB97M-V's solvation. The separate reactants are the cluster alone, and the etchant with its waters, each at 1 mol/L but for water, which is pure. Every method's barrier is along the path whose top is the lowest found by ωB97M-V, though it may start from a minimum beside that path, and every method's highest free energy is on that same path, which needn't be the lowest by the other methods. These calculations missed their check against measurements. ωB97M-V's barriers are 13 kJ/mol (17%) off on average for molecules in water, and order 49 of 53 clearly different pairs rightly, but its differences are about as far off as the measured ones are large. Against films' etch rates it's 27 kJ/mol (30%) off for Si, Ge and their compounds, and 44 (54%) too low for metals' oxides. It orders only 24 of 35 clear pairs of films rightly, and wrongly makes nitride faster than silica in dilute HF, and Ge slower than Si in H₂O₂.", "The etchant's parts start together, and the cost of bringing them together from a dilute bath is left out."], "members": [{"member": "Si(OH)₃–NH₂", "note": "Associative. Its zero leaves out the coming together of HSO₄⁻ and H₃O⁺ from a dilute bath, whose free energy is +21 kJ/mol by ωB97M-V at 1 mol/L, from three waters round each.", "ωB97M-V": 26.8, "PBE0-D3(BJ)": 29.8, "r²SCAN-D4": 29.5, "LC-ωPBE-D3(BJ)": 33.3, "ωB97M-V in C-PCM": 16.6}, {"member": "Si(OH)₃–NHSiH₃", "note": "Associative. Its zero leaves out the coming together of HSO₄⁻ and H₃O⁺ from a dilute bath, whose free energy is +21 kJ/mol by ωB97M-V at 1 mol/L, from three waters round each.", "ωB97M-V": 29.0, "PBE0-D3(BJ)": 29.0, "r²SCAN-D4": 25.9, "LC-ωPBE-D3(BJ)": 29.6, "ωB97M-V in C-PCM": 29.7}, {"member": "Si(OH)₃–N(SiH₃)₂", "note": "Associative. Its zero leaves out the coming together of HSO₄⁻ and H₃O⁺ from a dilute bath, whose free energy is +21 kJ/mol by ωB97M-V at 1 mol/L, from three waters round each.", "ωB97M-V": 41.8, "PBE0-D3(BJ)": 46.4, "r²SCAN-D4": 45.8, "LC-ωPBE-D3(BJ)": 43.3, "ωB97M-V in C-PCM": 28.4}], "agreement": {"margin": 4.0, "all methods": {"on_each_member's_sign": {"agree": 3, "disagree": 0}, "on_each_pair's_order": {"agree": 1, "disagree": 0, "too_close_to_tell": 2}}, "PBE0-D3(BJ) against ωB97M-V": {"on_each_member's_sign": {"agree": 3, "disagree": 0}, "on_each_pair's_order": {"agree": 2, "disagree": 0, "too_close_to_tell": 1}, "mean_difference": 2.53, "mean_absolute_difference_as_percent_of_the_mean_size": 7.8, "mean_absolute_difference_in_changes_between_members_as_percent_of_their_mean_size": 30.7}, "r²SCAN-D4 against ωB97M-V": {"on_each_member's_sign": {"agree": 3, "disagree": 0}, "on_each_pair's_order": {"agree": 2, "disagree": 0, "too_close_to_tell": 1}, "mean_difference": 1.2, "mean_absolute_difference_as_percent_of_the_mean_size": 10.0, "mean_absolute_difference_in_changes_between_members_as_percent_of_their_mean_size": 47.3}, "LC-ωPBE-D3(BJ) against ωB97M-V": {"on_each_member's_sign": {"agree": 3, "disagree": 0}, "on_each_pair's_order": {"agree": 2, "disagree": 0, "too_close_to_tell": 1}, "mean_difference": 2.87, "mean_absolute_difference_as_percent_of_the_mean_size": 8.8, "mean_absolute_difference_in_changes_between_members_as_percent_of_their_mean_size": 39.3}, "ωB97M-V in C-PCM against ωB97M-V": {"on_each_member's_sign": {"agree": 3, "disagree": 0}, "on_each_pair's_order": {"agree": 1, "disagree": 0, "too_close_to_tell": 2}, "mean_difference": -7.63, "mean_absolute_difference_as_percent_of_the_mean_size": 24.9, "mean_absolute_difference_in_changes_between_members_as_percent_of_their_mean_size": 94.0}}}, {"quantity": "the path's highest free energy above the separate reactants at 25 °C, in kJ/mol", "methods_and_checks": ["Each cluster is a free molecule, whose name gives the bond that breaks after a dash, or as atoms 1 and 2 of its SMILES, and one step's rate isn't a film's etch rate. The functionals' values are def2-TZVPD single points by PySCF 2.15.1, in SMD water unless another continuum is named, on B3LYP-D4's structures, which a learned potential proposed, and with B3LYP-D4's vibrations. Any CCSD(T) is Psi4 1.11's DLPNO, with MP2's correction to the basis limit and ωB97M-V's solvation. The separate reactants are the cluster alone, and the etchant with its waters, each at 1 mol/L but for water, which is pure. Every method's barrier is along the path whose top is the lowest found by ωB97M-V, though it may start from a minimum beside that path, and every method's highest free energy is on that same path, which needn't be the lowest by the other methods. These calculations missed their check against measurements. ωB97M-V's barriers are 13 kJ/mol (17%) off on average for molecules in water, and order 49 of 53 clearly different pairs rightly, but its differences are about as far off as the measured ones are large. Against films' etch rates it's 27 kJ/mol (30%) off for Si, Ge and their compounds, and 44 (54%) too low for metals' oxides. It orders only 24 of 35 clear pairs of films rightly, and wrongly makes nitride faster than silica in dilute HF, and Ge slower than Si in H₂O₂.", "The etchant's parts start together, and the cost of bringing them together from a dilute bath is left out."], "members": [{"member": "Si(OH)₃–NH₂", "ωB97M-V": -8.0, "PBE0-D3(BJ)": -7.2, "r²SCAN-D4": -11.8, "LC-ωPBE-D3(BJ)": -3.7, "ωB97M-V in C-PCM": -20.7}, {"member": "Si(OH)₃–NHSiH₃", "ωB97M-V": 29.0, "PBE0-D3(BJ)": 28.8, "r²SCAN-D4": 25.9, "LC-ωPBE-D3(BJ)": 29.6, "ωB97M-V in C-PCM": 23.0}, {"member": "Si(OH)₃–N(SiH₃)₂", "ωB97M-V": 41.8, "PBE0-D3(BJ)": 46.4, "r²SCAN-D4": 45.8, "LC-ωPBE-D3(BJ)": 43.3, "ωB97M-V in C-PCM": 28.4}], "agreement": {"margin": 4.0, "all methods": {"on_each_member's_sign": {"agree": 2, "disagree": 0, "too_close_to_tell": 1}, "on_each_pair's_order": {"agree": 3, "disagree": 0}}, "PBE0-D3(BJ) against ωB97M-V": {"on_each_member's_sign": {"agree": 3, "disagree": 0}, "on_each_pair's_order": {"agree": 3, "disagree": 0}, "mean_difference": 1.73, "mean_absolute_difference_as_percent_of_the_mean_size": 7.1, "mean_absolute_difference_in_changes_between_members_as_percent_of_their_mean_size": 9.6}, "r²SCAN-D4 against ωB97M-V": {"on_each_member's_sign": {"agree": 3, "disagree": 0}, "on_each_pair's_order": {"agree": 3, "disagree": 0}, "mean_difference": -0.967, "mean_absolute_difference_as_percent_of_the_mean_size": 13.8, "mean_absolute_difference_in_changes_between_members_as_percent_of_their_mean_size": 15.7}, "LC-ωPBE-D3(BJ) against ωB97M-V": {"on_each_member's_sign": {"agree": 2, "disagree": 0, "too_close_to_tell": 1}, "on_each_pair's_order": {"agree": 3, "disagree": 0}, "mean_difference": 2.13, "mean_absolute_difference_as_percent_of_the_mean_size": 8.1, "mean_absolute_difference_in_changes_between_members_as_percent_of_their_mean_size": 7.4}, "ωB97M-V in C-PCM against ωB97M-V": {"on_each_member's_sign": {"agree": 3, "disagree": 0}, "on_each_pair's_order": {"agree": 3, "disagree": 0}, "mean_difference": -10.7, "mean_absolute_difference_as_percent_of_the_mean_size": 40.7, "mean_absolute_difference_in_changes_between_members_as_percent_of_their_mean_size": 14.9}}}, {"quantity": "the free energy of the whole reaction with the neutral reagent, between separate molecules with no explicit water at 25 °C, in kJ/mol", "methods_and_checks": ["Each cluster is a free molecule, whose name gives the bond that breaks after a dash, or as atoms 1 and 2 of its SMILES, and one step's rate isn't a film's etch rate. The functionals' values are def2-TZVPD single points by PySCF 2.15.1, in SMD water unless another continuum is named, on B3LYP-D4's structures, which a learned potential proposed, and with B3LYP-D4's vibrations. Any CCSD(T) is Psi4 1.11's DLPNO, with MP2's correction to the basis limit and ωB97M-V's solvation. The separate reactants are the cluster alone, and the etchant with its waters, each at 1 mol/L but for water, which is pure.", "Against eight measured equilibria, ωB97M-V's net reactions are 28 kJ/mol (109%) too favourable for the four in which HF replaces a borate's OH, and 6 (47%) off on average for the rest."], "members": [{"member": "Si(OH)₃–NH₂", "ωB97M-V": -30.0, "PBE0-D3(BJ)": -27.9, "r²SCAN-D4": -32.2, "LC-ωPBE-D3(BJ)": -28.2, "CCSD(T)": -31.8, "ωB97M-V in C-PCM": -35.7}, {"member": "Si(OH)₃–NHSiH₃", "ωB97M-V": -23.0, "PBE0-D3(BJ)": -20.9, "r²SCAN-D4": -25.3, "LC-ωPBE-D3(BJ)": -20.6, "CCSD(T)": -23.3, "ωB97M-V in C-PCM": -27.2}, {"member": "Si(OH)₃–N(SiH₃)₂", "ωB97M-V": -25.3, "PBE0-D3(BJ)": -22.9, "r²SCAN-D4": -28.0, "LC-ωPBE-D3(BJ)": -21.3, "CCSD(T)": -26.3, "ωB97M-V in C-PCM": -27.7}], "agreement": {"margin": 4.0, "all methods": {"on_each_member's_sign": {"agree": 3, "disagree": 0}, "on_each_pair's_order": {"agree": 2, "disagree": 0, "too_close_to_tell": 1}}, "PBE0-D3(BJ) against ωB97M-V": {"on_each_member's_sign": {"agree": 3, "disagree": 0}, "on_each_pair's_order": {"agree": 2, "disagree": 0, "too_close_to_tell": 1}, "mean_difference": 2.2, "mean_absolute_difference_as_percent_of_the_mean_size": 8.4, "mean_absolute_difference_in_changes_between_members_as_percent_of_their_mean_size": 4.3}, "r²SCAN-D4 against ωB97M-V": {"on_each_member's_sign": {"agree": 3, "disagree": 0}, "on_each_pair's_order": {"agree": 2, "disagree": 0, "too_close_to_tell": 1}, "mean_difference": -2.4, "mean_absolute_difference_as_percent_of_the_mean_size": 9.2, "mean_absolute_difference_in_changes_between_members_as_percent_of_their_mean_size": 7.1}, "LC-ωPBE-D3(BJ) against ωB97M-V": {"on_each_member's_sign": {"agree": 3, "disagree": 0}, "on_each_pair's_order": {"agree": 2, "disagree": 0, "too_close_to_tell": 1}, "mean_difference": 2.73, "mean_absolute_difference_as_percent_of_the_mean_size": 10.5, "mean_absolute_difference_in_changes_between_members_as_percent_of_their_mean_size": 31.4}, "CCSD(T) against ωB97M-V": {"on_each_member's_sign": {"agree": 3, "disagree": 0}, "on_each_pair's_order": {"agree": 2, "disagree": 0, "too_close_to_tell": 1}, "mean_difference": -1.03, "mean_absolute_difference_as_percent_of_the_mean_size": 4.0, "mean_absolute_difference_in_changes_between_members_as_percent_of_their_mean_size": 21.4}, "ωB97M-V in C-PCM against ωB97M-V": {"on_each_member's_sign": {"agree": 3, "disagree": 0}, "on_each_pair's_order": {"agree": 2, "disagree": 0, "too_close_to_tell": 1}, "mean_difference": -4.1, "mean_absolute_difference_as_percent_of_the_mean_size": 15.7, "mean_absolute_difference_in_changes_between_members_as_percent_of_their_mean_size": 47.1}}}]}